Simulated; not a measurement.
{"molecule": "BEt3", "what": "How triethylborane ionises, takes up an electron and breaks into ions, in the gas", "formula": "C6H15B", "ligands": {"Et": "ethyl"}, "about": "Each species is calculated as one molecule in vacuum, in its lowest form found. Molecules are chosen to fill series, and some have never been made.", "series": ["The ions of MEt3, in the gas", "The ions of BEt2X, in the gas", "The ions of BX3, in the gas", "The ions of BH₃₋ₙEtₙ, in the gas", "The ions of BMe₃₋ₙEtₙ, in the gas", "The ions of BEtₙ, in the gas", "The ions of BEt₃₋ₙClₙ, in the gas", "Ions by the loss of Et from MEt3, in the gas", "Ions by the loss of Et from BEt2X, in the gas", "Ions by the loss of X from BEt2X, in the gas", "Ions by the loss of X from BX3, in the gas", "Ions by the loss of Et from BH₃₋ₙEtₙ, in the gas", "Ions by the loss of Et from BEtₙ, in the gas", "Ions by the loss of Et from BEt₃₋ₙClₙ, in the gas"], "method": {"program": "PySCF 2.15.1, with density fitting. Our own code converges most of its orbitals, by direct minimisation, moves the atoms, and does some of its sums in a faster order.", "structures": "Relaxed in ωB97X-D3(BJ) and def2-TZVP (def2-SVP on C and H past 12 atoms), with core potentials beyond Kr, and with diffuse s and p functions for an anion. Differences of its forces gave the harmonic vibrations. Hirshfeld's charges and spins rest on spherical, spin-restricted Hartree–Fock atoms in their ground configurations, with fractional fillings.", "search": "A neutral's shapes, conformers and spins were searched with the learned potential OrbMol-v2, and then with DFT. Each ion was relaxed in its likely spins, first in def2-SVP, from the neutral's structure, from forms that the potential proposed and, with up to 8 atoms, from stretched and bent ones. It's the lowest form that any start reached, even if its bonds changed. Other isomers weren't searched for, and may lie lower.", "energies": "Differences of single points on those structures, with all electrons and scalar relativity (X2C), in x2c-TZVPPall with diffuse s, p and d functions (on H, x2c-TZVPall with a diffuse s). Each electronic state is the lowest found in ωB97X-D3(BJ), and the other methods start from it. Open shells are unrestricted, and so is a singlet where that was found to lower it. The main method is ωB97M-V, whose VV10 term is added after convergence, and B2GP-PLYP is a double hybrid. Each species has the spin that is lowest in ωB97M-V, unless all three other functionals put another lower. PBE0, and r²SCAN more so, tend to spread a hole or an extra electron too widely, which makes such ions too stable. An anion counts only if it holds its electron, in ωB97M-V and at its own structure, since the energy of one that doesn't depends on the basis.", "CCSD(T)": "On BHandHLYP's determinant of the same state, in x2c-QZVPPall with diffuse s to f functions (on H, x2c-TZVPPall with diffuse s and p). The empty orbitals are cut to the natural ones with fillings over about 10⁻⁴, and MP2 adds the rest. The valence is correlated, with the outer core of groups 1 to 12 and the filled d shell of groups 13 and 14. It isn't extrapolated to a complete basis.", "shared_terms": "Every method's value includes the same spin–orbit shift, from two-component X2C with Boettger's screening, in a split-valence basis, with 30% exact and 70% non-collinear Slater exchange, whose spin part is scaled where a transition metal's spin would otherwise change. In tests that scaling itself lowered a state by up to 0.14 eV (2% of an ionisation energy), and which states had it isn't recorded. The shift can also miss much of a degenerate level's lowering, which matters most in small radicals of heavy metals. Adiabatic values and thresholds are for 0 K, with the same unscaled zero-point energies. Vertical ones have none. An affinity is positive where the anion lies below the neutral.", "neutrals_whose_search_was_refined_in_PBE0-D3(BJ)_in_dft": ["BEt3", "BEt2", "C2H5"]}, "checks_against_measurements": ["On 58 measured vertical ionisation energies of main-group molecules (all closed-shell, and mostly halides, hydrides and organics), ωB97M-V is off by a mean of 0.14 eV (1.3%), which passes the limit of 3% that was set beforehand, as do its trends. Its mean signed error is -0.7%, and its largest is 0.64 eV. Its differences between related molecules are 8% off, and 123 of the 123 that are clearly not zero have the right sign. The other methods' mean errors are PBE0-D3(BJ) 2.6% on 58, r²SCAN-D4 3.9% on 58, B2GP-PLYP-D3(BJ) 1.5% on 58, CCSD(T) 0.8% on 57.", "On 34 measured adiabatic ionisation energies of main-group molecules (mostly small hydrides, halides and alkyls, and none of Ga, In, Sn or Zn), ωB97M-V is off by a mean of 0.16 eV (1.6%), which passes the limit of 3% that was set beforehand, as do its trends. Its mean signed error is -1.5%, and its largest is 0.49 eV. Its differences between related molecules are 6% off, and 62 of the 63 that are clearly not zero have the right sign. The other methods' mean errors are PBE0-D3(BJ) 2.0% on 52, r²SCAN-D4 2.6% on 52, B2GP-PLYP-D3(BJ) 1.4% on 52, CCSD(T) 0.7% on 52. Cases that ωB97M-V was probably fitted to don't count for it.", "On 16 measured thresholds of dissociative ionisation (of halomethanes, three hydrides and three carbonyls), ωB97M-V is off by a mean of 0.25 eV (2.1%), which passes the limit of 3% that was set beforehand, as do its trends. It had no case like this one, so this counts as unchecked.", "Vertical affinities and the other thresholds have no check of their own."], "check_of_the_search": "120 of these molecules, of up to 25 atoms, were drawn at random and calculated again from other starts, with twice the search. Of 63 main-group ones, 59 kept their ionisation energies and adiabatic affinity within 0.05 eV (about 0.5% of an ionisation energy), and in 1 a value changed by over 0.2 eV or only one search found the ion. Of 57 with a transition metal, 54 kept their ionisation energies and adiabatic affinity within 0.05 eV (about 0.5% of an ionisation energy), and in none a value changed by over 0.2 eV or only one search found the ion.", "check_in_a_second_code": "Psi4 1.11 repeated ωB97M-V's single points for 56 small molecules drawn at random, from its own first guess and with no search for the electronic state. Of 99 adiabatic ionisation energies and affinities, 88 agree within 0.02 eV (about 0.2% of an ionisation energy, or 1% of an affinity), and 9 differ by over 0.1 eV. In 8 of those Psi4's total energies are the higher, as they would be if it stopped in a higher state. The median difference is 0.3 meV. ", "ionisation": {"vertical_ionisation_energy": {"eV": {"ωB97M-V": 10.03, "PBE0-D3(BJ)": 9.7, "r²SCAN-D4": 9.42, "B2GP-PLYP-D3(BJ)": 10.0, "CCSD(T)": 10.19}, "agreement": "They agree on its sign, and span 0.77 eV (8% of ωB97M-V's).", "of_which_eV": {"spin–orbit": 0.0}}, "adiabatic_ionisation_energy": {"eV": {"ωB97M-V": 9.11, "PBE0-D3(BJ)": 8.9, "r²SCAN-D4": 8.73, "B2GP-PLYP-D3(BJ)": 9.09, "CCSD(T)": 9.23}, "agreement": "They agree on its sign, and span 0.50 eV (5% of ωB97M-V's).", "of_which_eV": {"zero-point": -0.09, "spin–orbit": 0.0}}, "the_ion's_relaxation_from_the_neutral's_structure_in_ωB97M-V_eV": -0.83, "the_orbital_that_is_emptied_in_ωB97M-V": {"percent_on": {"C 2p": 63, "H 1s": 17, "B 2p": 16}, "rms_radius_Å": 2.0, "without_that_electron_it_is_a": "doublet"}}, "attachment": {"notes": ["At the neutral's structure, BEt3⁻ isn't bound in these calculations, so no vertical affinity is given.", "No form of BEt3⁻ was found that holds its electron and lies less than 1 eV above BEt3, in ωB97X-D3(BJ) and without zero-point energy."]}, "breaking": {"a_threshold_is": "The least energy that an electron has to bring, for two parts at rest in their lowest forms. An ion can appear later than that, since no barrier or rate of breaking is calculated, and attachment happens only at the molecule's resonances, which aren't calculated either. A negative threshold means that the step gives out energy. To break a bond into neutrals or an ion pair, an electron usually has to excite the molecule first, which can take several eV more than the energy given. Only the breaks that are listed were calculated, and another, such as one within a ligand or the loss of H2 or HX, may need less.", "breaks": [{"parts": [{"species": "BEt2", "name": "diethylboron", "spins": {"BEt2": "doublet", "BEt2⁺": "singlet", "BEt2⁻": "singlet"}, "in_ωB97M-V_eV": {"adiabatic ionisation energy": 5.74, "adiabatic electron affinity": 0.28}}, {"species": "C2H5", "name": "ethyl radical", "spins": {"C2H5": "doublet", "C2H5⁺": "singlet", "C2H5⁻": "singlet"}, "in_ωB97M-V_eV": {"adiabatic ionisation energy": 7.99, "adiabatic electron affinity": -0.24}}], "thresholds": [{"bond dissociation energy at 0 K": "BEt3 → BEt2 + C2H5", "eV": {"ωB97M-V": 4.32, "PBE0-D3(BJ)": 4.09, "r²SCAN-D4": 3.89, "B2GP-PLYP-D3(BJ)": 4.15, "CCSD(T)": 4.26}, "agreement": "They agree on its sign, and span 0.43 eV (10% of ωB97M-V's).", "of_which_eV": {"zero-point": -0.24, "spin–orbit": 0.0}}, {"dissociative ionisation": "e⁻ + BEt3 → BEt2⁺ + C2H5 + 2 e⁻", "eV": {"ωB97M-V": 10.06, "PBE0-D3(BJ)": 10.01, "r²SCAN-D4": 9.85, "B2GP-PLYP-D3(BJ)": 9.99, "CCSD(T)": 10.19}, "agreement": "They agree on its sign, and span 0.34 eV (3% of ωB97M-V's).", "of_which_eV": {"zero-point": -0.22, "spin–orbit": 0.0}, "dissociation_energy_of_BEt3⁺_into_these_in_ωB97M-V_eV": 0.95}, {"dissociative ionisation": "e⁻ + BEt3 → BEt2 + C2H5⁺ + 2 e⁻", "eV": {"ωB97M-V": 12.31, "PBE0-D3(BJ)": 12.25, "r²SCAN-D4": 12.17, "B2GP-PLYP-D3(BJ)": 12.24, "CCSD(T)": 12.35}, "agreement": "They agree on its sign, and span 0.18 eV (1% of ωB97M-V's).", "of_which_eV": {"zero-point": -0.21, "spin–orbit": 0.0}, "dissociation_energy_of_BEt3⁺_into_these_in_ωB97M-V_eV": 3.2}, {"dissociative attachment": "e⁻ + BEt3 → BEt2⁻ + C2H5", "eV": {"ωB97M-V": 4.04, "PBE0-D3(BJ)": 3.98, "r²SCAN-D4": 3.81, "B2GP-PLYP-D3(BJ)": 3.97, "CCSD(T)": 3.89}, "agreement": "They agree on its sign, and span 0.23 eV (6% of ωB97M-V's).", "of_which_eV": {"zero-point": -0.3, "spin–orbit": 0.0}}, {"dissociative attachment": "e⁻ + BEt3 → BEt2 + C2H5⁻", "eV": {"ωB97M-V": 4.56, "PBE0-D3(BJ)": 4.48, "r²SCAN-D4": 4.33, "B2GP-PLYP-D3(BJ)": 4.49, "CCSD(T)": 4.48}, "agreement": "They agree on its sign, and span 0.23 eV (5% of ωB97M-V's).", "of_which_eV": {"zero-point": -0.28, "spin–orbit": 0.0}}, {"ion pair": "e⁻ + BEt3 → BEt2⁺ + C2H5⁻ + e⁻", "eV": {"ωB97M-V": 10.3, "PBE0-D3(BJ)": 10.4, "r²SCAN-D4": 10.29, "B2GP-PLYP-D3(BJ)": 10.33, "CCSD(T)": 10.41}, "agreement": "They agree on its sign, and span 0.12 eV (1% of ωB97M-V's).", "of_which_eV": {"zero-point": -0.26, "spin–orbit": 0.0}}]}], "notes": ["In ωB97M-V the lowest dissociative ionisation here is e⁻ + BEt3 → BEt2⁺ + C2H5 + 2 e⁻, at 10.06 eV. It's the lowest in the other methods too.", "In ωB97M-V the lowest dissociative attachment here is e⁻ + BEt3 → BEt2⁻ + C2H5, at 4.04 eV. It's the lowest in the other methods too."]}, "structures": [{"species": "BEt3", "spin": "singlet", "in_ωB97X-D3(BJ)": {"parts": [{"part": "B", "count": 1, "Hirshfeld_charge_e": 0.19}, {"part": "Et", "count": 3, "distances_Å": {"B–C": 1.579}, "Hirshfeld_charge_e": -0.06}], "angles_degrees": {"C–B–C": [120]}, "zero_point_energy_eV": 5.467, "atoms_Å": "B 0.000 0.000 0.000; C -2.045 0.485 1.652; C -0.763 -0.294 1.351; H -2.487 0.197 2.619; H -1.859 1.571 1.687; H -2.812 0.315 0.878; H -0.030 -0.156 2.170; H -0.961 -1.384 1.380; C 0.205 1.342 -2.303; C -0.559 1.085 -1.002; H -0.276 2.119 -2.919; H 0.271 0.430 -2.920; H 1.238 1.672 -2.106; H -1.610 0.810 -1.223; H -0.666 2.027 -0.429; C 1.832 -1.836 0.645; C 1.327 -0.784 -0.344; H 1.091 -2.639 0.794; H 2.765 -2.313 0.302; H 2.034 -1.397 1.635; H 1.189 -1.235 -1.347; H 2.110 -0.020 -0.524"}}, {"species": "BEt3⁺", "spin": "doublet", "⟨S²⟩_in_ωB97M-V": 0.75, "starts_relaxed": {"by the learned potential": 28, "by DFT": 3}, "in_ωB97X-D3(BJ)": {"parts": [{"part": "B", "count": 1, "Hirshfeld_charge_e": 0.3, "Hirshfeld_spin": 0.19}, {"part": "Et", "count": 1, "distances_Å": {"B–C": 1.528}, "Hirshfeld_charge_e": 0.14, "Hirshfeld_spin": 0.08}, {"part": "Et", "count": 1, "distances_Å": {"B–C": 1.822}, "Hirshfeld_charge_e": 0.4, "Hirshfeld_spin": 0.59}, {"part": "Et", "count": 1, "distances_Å": {"B–C": 1.547}, "Hirshfeld_charge_e": 0.16, "Hirshfeld_spin": 0.14}], "angles_degrees": {"C–B–C": [108, 114, 137]}, "zero_point_energy_eV": 5.376, "atoms_Å": "B 0.000 0.000 0.000; C -2.145 0.698 1.443; C -0.880 -0.137 1.242; H -2.627 0.445 2.397; H -1.919 1.776 1.469; H -2.882 0.514 0.647; H -0.165 0.009 2.081; H -1.107 -1.224 1.278; C 0.168 1.481 -2.457; C -0.585 1.236 -1.203; H -0.387 2.268 -3.009; H 0.203 0.603 -3.117; H 1.179 1.876 -2.282; H -1.567 0.738 -1.294; H -0.572 2.039 -0.443; C 1.838 -1.695 0.430; C 1.299 -0.633 -0.554; H 1.119 -2.513 0.580; H 2.760 -2.128 0.014; H 2.081 -1.257 1.409; H 1.095 -1.070 -1.547; H 2.042 0.164 -0.733"}}], "run_times": ["ωB97X-D3(BJ) relaxations of a neutral species, with its vibrations, and its single points in four functionals and with spin–orbit coupling, and its ions at that structure, its Hartree–Fock orbitals and its dipole in small fields, in PySCF (22 atoms): 513 s on 8 vCPUs (AMD EPYC).", "CCSD(T) in a quadruple-zeta basis, in PySCF, 3 runs (22 atoms): 404 to 3,957 s each on 16 vCPUs (AMD EPYC).", "search over the ions' shapes, conformers and spins, with the learned potential OrbMol-v2, 3 runs (7 to 22 atoms): 40 to 100 s each on 4 vCPUs (AMD EPYC, Intel Xeon).", "ωB97X-D3(BJ) relaxations of a cation, with its vibrations, and its single points in four functionals and with spin–orbit coupling, in PySCF (22 atoms): 944 s on 8 vCPUs (AMD EPYC).", "ωB97X-D3(BJ) relaxations of an anion, in PySCF (22 atoms): 221 s on 8 vCPUs (AMD EPYC).", "ωB97X-D3(BJ) relaxations of a neutral species, with its vibrations, and its single points in four functionals and with spin–orbit coupling, and its ions at that structure, its Hartree–Fock orbitals and its dipole in small fields, in PySCF, 2 runs (7 to 15 atoms): 108 to 541 s each on 4 vCPUs (AMD EPYC).", "CCSD(T) in a quadruple-zeta basis, in PySCF, 6 runs (15 atoms): 107 to 834 s each on 8 vCPUs (AMD EPYC, Intel Xeon).", "ωB97X-D3(BJ) relaxations of a cation, with its vibrations, and its single points in four functionals and with spin–orbit coupling, in PySCF, 2 runs (7 to 15 atoms): 83 to 281 s each on 4 vCPUs (AMD EPYC).", "ωB97X-D3(BJ) relaxations of an anion, with its vibrations, and its single points in four functionals and with spin–orbit coupling, in PySCF, 2 runs (7 to 15 atoms): 101 to 561 s each on 4 vCPUs (AMD EPYC, Intel Xeon).", "CCSD(T) in a quadruple-zeta basis, in PySCF, 3 runs (7 atoms): 15 to 39 s each on 4 vCPUs (AMD EPYC)."]}